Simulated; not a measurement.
{"formula": "Sc8CuAg2", "space_group": "C2/m", "property": "relaxed structure and formation energy", "method": {"name": "r²SCAN", "program": "dft", "known_error": "On alloys and other crystals with few anions or none in our tests, it missed measured formation enthalpies by 0.05 eV per atom and volumes by 1.5% on average. Its competing phases and elements may have used any of our builds. Put on one zero, their energies agreed within 0.13 meV per atom in nine of ten, but about one magnetic run in fifty ended in another state."}, "notes": ["A learned potential took the relaxation's first steps, and DFT finished it. No distortion of lower symmetry was looked for, except any that an order of spins or orbitals brings, so the crystal may be unstable against one.", "The hull is built from a list of measured and predicted phases of these elements, in the same method. Most of those were relaxed by a learned potential and then loosely by DFT, which in a few left the potential's cell as it was.", "In our tests the cohesive energies of 22 transition metals missed by 0.4 eV per atom on average, and a compound carries its elements' errors in proportion.", "The states at the Fermi level are averaged over about 0.1 eV.", "A label such as Sc1 counts that element's sites, in the structure's order.", "The formation energy is relative to hcp Sc (ferromagnetic in r²SCAN, unlike the real metal; the moments lower that metal by about 40 meV per Sc atom), fcc Cu and fcc Ag.", "Our list of phases has no other structure of this formula, so none was compared."], "caution": "Some of these results are doubtful; see the notes after them.", "values": {"formation_energy_eV_per_atom": -0.123, "energy_above_hull_meV_per_atom": 40, "cohesive_energy_eV_per_atom": 3.93, "band_gap_eV": 0.0, "states_at_fermi_level_per_eV_per_atom": 0.73, "unenhanced_sommerfeld_coefficient_mJ_per_K2_per_mol_of_atoms": 1.72, "density_g_per_cm3": 4.45, "volume_Å3_per_atom": 21.68, "magnetic_order": "antiferromagnetic", "kind_of_order_is_decided_in_this_method": true, "net_moment_μB_per_formula_unit": 0.0, "dimensions_of_bonding": 3, "is_polar": false, "nearest_neighbours_Å": {"Sc–Cu": 2.69, "Sc–Ag": 2.7}, "neighbours": {"Sc1": "1 Cu at 2.77 Å, 2 Ag at 3.07 Å and 10 Sc at 3.16 to 3.63 Å", "Sc2": "1 Cu at 2.69 Å, 3 Ag (1 at 2.71 and 2 at 3.01 Å) and 9 Sc at 3.16 to 3.67 Å", "Sc3": "3 Ag (1 at 2.70 and 2 at 3.11 Å) and 10 Sc at 3.16 to 3.59 Å", "Sc4": "1 Ag at 2.73 Å, 2 Cu at 2.89 Å and 10 Sc at 3.11 to 3.63 Å", "Cu": "8 Sc (2 at 2.69, 2 at 2.77 and 4 at 2.89 Å) [cube]", "Ag": "9 Sc at 2.70 to 3.11 Å"}, "lowest_mixture_of_other_formulas": [{"formula": "Sc4CuAg", "space_group": "F-43m", "share_of_atoms": 0.545, "formation_energy_eV_per_atom": -0.202, "structure_is_by_analogy": true}, {"formula": "Sc2Ag", "space_group": "Fd-3m", "share_of_atoms": 0.273, "formation_energy_eV_per_atom": -0.195, "structure_is_from": "Alexandria"}, {"formula": "Sc", "share_of_atoms": 0.182}], "energy_above_that_mixture_meV_per_atom": 40}, "structure": {"cell": {"a": 16.148, "b": 4.861, "c": 6.383, "beta": 107.82}, "sites": [["Sc", "4i", 0.0925, 0, 0.4443], ["Sc", "4i", 0.1619, 0, 0.9669], ["Sc", "4i", 0.3026, 0, 0.7018], ["Sc", "4i", 0.4742, 0, 0.2159], ["Cu", "2a", 0, 0, 0], ["Ag", "4i", 0.3164, 0, 0.2901]], "relaxed_in": "r²SCAN", "before_relaxation": {"source": "a calculated one from the Alexandria database", "space_group": "C2/m", "cell": {"a": 16.218, "b": 4.859, "c": 6.454, "beta": 108.42}, "sites": [["Sc", "4i", 0.0943, 0, 0.4443], ["Sc", "4i", 0.1623, 0, 0.9627], ["Sc", "4i", 0.3044, 0, 0.7069], ["Sc", "4i", 0.4743, 0, 0.2143], ["Cu", "2a", 0, 0, 0], ["Ag", "4i", 0.3165, 0, 0.2942]]}}, "notes_on_the_results": {"notes": ["DFT often gives a metal weak moments that the real one lacks, so this one's may not be real."]}, "run_times": {"relaxation_and_ground_state": ["The learned potential PET-MAD, first guess at the structure, which DFT may not use (11 atoms): 13 s on 4 vCPUs (AMD EPYC).", "r²SCAN single point, 2 runs (11 atoms): 21 s (144 k-points, light settings) and 40 s (48 k-points, spin-polarised) on 4 vCPUs (AMD EPYC).", "r²SCAN single point, 16 runs (spin-polarised): from 14 s (11 atoms, 160 k-points, light settings) to 2.2 min (22 atoms, 96 k-points, light settings) on 16 vCPUs, summing to 14 min.", "r²SCAN relaxation, 2 runs (spin-polarised): 41 s (11 atoms, 200 k-points, 5 steps) and 1.7 min (22 atoms, 192 k-points, 4 steps) on 16 vCPUs (AMD EPYC).", "r²SCAN single point with band energies (22 atoms, 192 k-points, bands at 154 k-points, spin-polarised): 2.2 min on 16 vCPUs (AMD EPYC).", "Together these used 5.0 vCPU-hours."]}}